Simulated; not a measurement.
{"formula": "WO2Cl2", "space_group": "Pmc2_1", "property": "point defect", "of": {"defect": "O vacancy", "site": ["O", "2a", 0, 0.0071, 0.2308]}, "method": {"name": "r²SCAN+rVV10 supercell at one k-point, searched from several starting structures in PBEsol, corrected for its size, and set against HSE06's band edges", "program": "VASP 6.6.1, with our DFT code for the band edges and the permittivity, and pydefect 0.10.1 for the correction", "known_error": "Seven anion vacancies' levels were 0.6 eV from measured ones on average; formation energies were 0.5 eV off for Schottky and Frenkel pairs, nearly all in halides, and a like calculation of neutral oxygen vacancies was 0.8 eV off."}, "notes": ["Charges from +2 to −2 were calculated, in a supercell of 50 atoms whose images lie 10.9 Å apart. There, at one mean-value k-point, away from Γ, VASP relaxed 15 defect structures with PBEsol, and then, with r²SCAN+rVV10, the best at each charge that the defect held. A relaxation stops, often at its first step in the second functional, once it is predicted to gain under 4 meV more in the first or 8 meV in the second, and that gain is counted. One that runs out of steps may have up to 50 meV left. The size correction (after Kumagai and Oba) uses a static permittivity of 3.9 to 8.9 by axis. Of two sites it is on the one that is lowest at a charge of +2, by 0.05 eV in PBEsol. Its other charges were started only there, and on another site its levels may differ.", "Only the nearest neighbours are listed, so longer bonds may be left out. In such a compound of W, HSE06's gap may be too wide as well as too narrow, and the levels' depths err with it. The edges' error also passes into the formation energies of charged states, and of those with a shallow or localised carrier.", "The remaining notes are on the crystal's structure and ground state.", "The gap in r²SCAN+rVV10 is typically 20 to 30% too narrow, by our tests."], "caution": "Some of these results are doubtful; see the notes after them.", "structure": {"cell": {"a": 7.978, "b": 3.865, "c": 7.623}, "sites": [["W", "2a", 0, 0.0554, 0], ["O", "2a", 0, 0.0071, 0.2308], ["O", "2a", 0, 0.4925, 0.483], ["Cl", "4c", 0.2838, 0.0165, 0.4664]], "relaxed_in": "r²SCAN+rVV10", "starting_structure": "a calculated one from the Materials Project"}, "values": {"host_band_gap_eV": 3.2, "stable_charges": [2, 1], "further_charges_may_be_stable": true, "transition_levels": [{"charges": "+2/+1", "above_valence_band_eV": null, "below_conduction_band_eV": null}], "formation_energy_with_fermi_level_at_valence_band_top_eV": {"+2": -3.42, "+1": null}, "formation_energy_with_fermi_level_in_mid_gap_eV": -0.22, "growth_for_these_energies": {"chemical_potentials_from_elements_at_0_K_eV": {"O": -2.54}, "in_equilibrium_with": ["solid WOCl₄ from the Materials Project", "solid W₁₇O₄₇ from the Materials Project"]}, "unpaired_electrons": {"+2": 0, "+1": 1}}, "ground_state": {"method": "r²SCAN+rVV10", "program": "our DFT code", "energy_above_hull_meV_per_atom": 17, "magnetic_order": "none"}, "notes_on_the_results": {"notes": ["Aligned by the mean electrostatic potential, HSE06's valence-band top lies 0.54 eV below r²SCAN+rVV10's, and its conduction-band bottom 0.24 eV above r²SCAN+rVV10's, whose gap is 2.41 eV with the supercell's settings. These values leave out spin–orbit coupling, which narrows the ground state's gap by 0.07 eV. Unless it is said below, a deep level stays put while those edges move, so its depth changes by that edge's shift.", "It isn't known whether the defect can turn negative.", "At a charge of +2, one Cl atom nearby moves 1.6 Å towards the site, and then has 2 W at 2.38 to 2.86 Å and 1 O at 2.85 Å, while one other Cl atom moves 1.5 Å towards the site. At a charge of +1 the defect has the localised electron. 44% of its orbital is on one W, with 25% in all on two more W and 15% in all on two Cl nearby. The first W's 4 bonds to O, of 1.74 to 2.17 Å, lengthen by 0.02 Å, and its 2 bonds to Cl, of 2.28 Å, lengthen by 0.02 Å. Farther out, two Cl at 4.45 to 4.51 Å move most, by 0.13 Å outwards.", "By these energies the crystal can't form from Cl₂ and O₂ at 1000 K and 1 bar (−1.20 eV for Cl and −1.10 eV for O), so the growth that needs the least of those gases is taken, whether or not it is the best.", "The following capture's numbers are only for information, and aren't settled, since the energy of one of its two charges isn't. At a charge of +1 the defect can capture a hole from the valence-band top, which frees 1.74 eV. The atoms then move, by 1.7 amu^½ Å in mass-weighted distance, and give 0.41 eV to phonons, so the emission peaks at 1.33 eV. Of that relaxation, 0.25 eV is the correction for the cell's size, mostly for the ions' polarisation beyond it. The motion and its forces are only those within the cell. By the forces that set off that motion, the phonons' mean energy is 79 meV, and so the Huang–Rhys factor is 5.2. That makes the band 0.42 eV wide at half its height in the cold, and 0.44 eV at 300 K. The two states' parabolas cross 1.1 eV up, which is the classical barrier to capture without light. Any error in HSE06's gap passes into these energies.", "These further numbers aren't settled. A state at a charge of 0 isn't counted, since this method can't put a further, loosely held electron on the same footing as the trapped first one. If it is counted, then by r²SCAN+rVV10's own states, at +2, +1, 0, −1 and −2, without the trapped one, (+1/0) lies 0.48 eV below the conduction-band bottom.", "At a charge of +1 the electron is loosely trapped. In our tests such ones came out up to 1.1 eV deeper than in HSE06, so that charge's energy and levels aren't settled. Whether a charge more negative than +1 is stable isn't known, since that turns on an energy that this method can't give.", "These numbers aren't settled, and are only for information. With the Fermi level at the valence-band top, the formation energy came out at −1.67 eV at a charge of +1, 1.27 eV or less at 0 and 9.85 eV at −2. A bound isn't a run's energy, but that of the next charge with a weakly bound carrier added. A localised carrier's energy is from an orbital of the distorted cell without it, and moves with its band edge from r²SCAN to HSE06. Counted from the valence-band top, the runs put the level (+2/+1) at 1.74 eV.", "With the Fermi level less than 1.71 eV above the valence-band top its energy is below zero, so it would form until it had pushed the Fermi level back.", "The remaining notes are on the crystal's structure and ground state.", "The crystal lies 17 meV per atom above another structure of this formula, one from our own calculations in space group Cc."]}, "run_times": {"this_property": ["Our DFT code, r²SCAN single point, 2 runs (10 atoms): 11 s (40 k-points) and 18 s (160 k-points) on 4 vCPUs (AMD EPYC).", "Our DFT code, r²SCAN single point with band energies, 2 runs (10 atoms, 40 k-points): 12 s (bands at 20 k-points) and 24 s (bands at 69 k-points) on 4 vCPUs (AMD EPYC).", "Our DFT code, HSE06 single point with band energies (10 atoms, 54 k-points, bands at 4 k-points): 63 s on 16 vCPUs (AMD EPYC).", "Our DFT code, r²SCAN single point with band energies (10 atoms, 108 k-points, bands at 4 k-points): 10 s on 4 vCPUs (AMD EPYC).", "Our DFT code, r²SCAN DFPT Γ-point phonons, permittivity and Born charges with their ground state (10 atoms, 72 k-points, further k-points of its own for the field's response): 33 s on 16 vCPUs (AMD EPYC).", "pydefect, finite-size charge corrections, 20 runs: 2 to 5 s each on 4 vCPUs, summing to 56 s.", "Its runs, timed or not, include those on the perfect crystal, and any on an element, but not those behind its hull of competing phases."]}}